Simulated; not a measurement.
{"formula": "YBiO4", "space_group": "C2/c", "property": "lattice thermal conductivity", "of": {"temperature_K": 600}, "method": {"name": "the phonons' Boltzmann equation with three-phonon, four-phonon and isotope scattering, and wave-like tunnelling between branches, on forces from r²SCAN", "program": "The DFT code, phono3py 4.13 and FourPhonon 1.3, with our own scripts for the force constants", "known_error": "In our test of r²SCAN near 300 K on 7 crystals with such strongly damped phonons, it was typically a factor of 1.4 from the measured value, and mostly too low."}, "notes": ["The crystal is taken as perfectly ordered, and any mixing of its elements on one kind of site, as in a solid solution, would usually lower the conductivity, and greatly if their masses differ widely.", "The conductivity is a mean over directions, for the perfect lattice as it is at 0 K, whether or not that survives to this temperature.", "The force constants were fitted to the forces in 118 randomly displaced supercells, with Born charges found by perturbation theory with r²SCAN.", "The strongest bonds set the cubic forces' share, which says little of a loosely held atom.", "The carriers' medians are weighted by the heat that each mode carries, and that of the free path needn't be the product of the other two. These medians follow whichever modes still carry the heat, so more scattering can raise them.", "Branches are counted from the lowest at each wavevector.", "The phonons' mesh has 770 wavevectors, and a listed mode's share of the heat is that of all its equivalent wavevectors together. The modes nearest Γ also stand for the longer waves that the mesh misses, so their shares, and those of the lowest frequencies, depend on the mesh.", "Tunnelling between branches is in the conductivity, and is left out of the shares of the heat and of the medians.", "The grains' walls are taken to scatter every phonon. The values by axis within one grain have the bulk crystal's tunnelling.", "Wavevectors q are in the reciprocal axes of the conventional cell.", "The vibrations are calculated without spin–orbit coupling, which can shift them with such heavy atoms.", "The remaining notes are on the crystal's structure and ground state.", "The gap in r²SCAN is typically 20 to 30% too narrow, by our tests."], "caution": "Some of these results are doubtful; see the notes after them.", "structure": {"cell": {"a": 7.217, "b": 11.112, "c": 5.237, "beta": 131.08}, "sites": [["Y", "4e", 0, 0.1353, 0.25], ["Bi", "4e", 0, 0.6034, 0.25], ["O", "8f", 0.1755, 0.2822, 0.6691], ["O", "8f", 0.2466, 0.4721, 0.2342]], "relaxed_in": "r²SCAN", "starting_structure": "a calculated one from the Open Quantum Materials Database"}, "values": {"conductivity_W_per_m_K": 2.2, "conductivity_by_axis_W_per_m_K": {"a": 2.6, "b": 1.9, "c": 2.5}, "principal_conductivities_W_per_m_K": [1.9, 2.2, 2.6], "isotopically_pure_conductivity_W_per_m_K": 2.2, "conductivity_in_100_nm_grains_W_per_m_K": 1.9, "conductivity_by_axis_within_one_100_nm_grain_W_per_m_K": {"a": 2.2, "b": 1.6, "c": 2.2}, "frequency_below_which_heat_is_carried_in_100_nm_grains_cm-1": {"50%": 73, "90%": 365}, "percent_of_heat_by_the_lowest_three_branches_in_100_nm_grains": 61, "lattice_thermal_diffusivity_mm2_per_s": 0.76, "isochoric_heat_capacity_MJ_per_m3_K": 2.95, "heat_carriers": {"median_free_path_nm": 7.8, "median_speed_km_per_s": 2.6, "median_lifetime_ps": 2.9, "percent_of_heat_capacity_that_carries_half_the_heat": 0.88}, "frequency_below_which_heat_is_carried_cm-1": {"50%": 63, "90%": 318}, "percent_of_heat_by_frequency_cm-1": {"0 to 50": 39, "50 to 100": 29, "100 to 150": 10, "150 to 200": 6, "200 to 250": 3, "250 to 300": 2, "300 to 350": 2, "350 to 400": 2, "400 to 450": 2, "450 to 500": 1, "over 500": 4}, "percent_of_heat_by_branch": {"1": 15, "2": 28, "3": 24, "4": 2, "5": 3, "6": 3, "7 to 36": 24}, "modes_that_carry_the_most_heat": [{"branch": 2, "at": "q = (1/7, 0, −1/11)", "equivalent_wavevectors": 2, "frequency_cm-1": 24, "speed_km_per_s": 3.5, "lifetime_ps": 42, "percent_of_heat": 3.7}, {"branch": 3, "at": "q = (0, 1/5, 0)", "equivalent_wavevectors": 2, "frequency_cm-1": 31, "speed_km_per_s": 5.0, "lifetime_ps": 22, "percent_of_heat": 3.5}, {"branch": 3, "at": "q = (1/7, 0, 0)", "equivalent_wavevectors": 2, "frequency_cm-1": 51, "speed_km_per_s": 5.6, "lifetime_ps": 10, "percent_of_heat": 2.6}, {"branch": 3, "at": "q = (0, 0, 1/11)", "equivalent_wavevectors": 2, "frequency_cm-1": 40, "speed_km_per_s": 5.2, "lifetime_ps": 11, "percent_of_heat": 2.4}, {"branch": 2, "at": "q = (1/7, 1/5, −1/11)", "equivalent_wavevectors": 4, "frequency_cm-1": 29, "speed_km_per_s": 3.1, "lifetime_ps": 21, "percent_of_heat": 2.4}, {"branch": 2, "at": "q = (1/7, 1/5, 0)", "equivalent_wavevectors": 4, "frequency_cm-1": 33, "speed_km_per_s": 3.2, "lifetime_ps": 16, "percent_of_heat": 2.0}, {"branch": 2, "at": "q = (0, 1/5, 1/11)", "equivalent_wavevectors": 4, "frequency_cm-1": 30, "speed_km_per_s": 2.9, "lifetime_ps": 17, "percent_of_heat": 1.9}, {"branch": 3, "at": "q = (1/7, 1/5, 0)", "equivalent_wavevectors": 4, "frequency_cm-1": 56, "speed_km_per_s": 5.0, "lifetime_ps": 5.7, "percent_of_heat": 1.8}], "heat_capacity_weighted_anharmonic_linewidth_percent_of_frequency": 5.7, "cubic_forces_at_classical_thermal_displacements_percent_of_harmonic": 22, "four_phonon_percent_of_heat_carrying_phonons_scattering": 11, "tunnelling_percent_of_conductivity": 23}, "ground_state": {"method": "r²SCAN", "program": "dft", "energy_above_hull_meV_per_atom": 0, "magnetic_order": "none"}, "notes_on_the_results": {"notes": ["The direction of the lowest principal value lies along b.", "The conductivity would be 10% higher without four-phonon scattering, and 1% lower in the relaxation-time approximation.", "Our own correction for the longest sound waves, which phono3py's mesh samples poorly, gives 11% of the conductivity.", "Tunnelling isn't calculated again for the mean values without four-phonon scattering, with one isotope of each element and in grains, but is held at 0.52 W/(m K).", "By the fitted force constants, the lowest optical mode at Γ is 98 cm⁻¹, moving the atoms mostly along b, with 70% of its kinetic energy on Bi, 16% on Y and 13% on O; and the lowest mode of the waves that double the cell, at q = (1/2, 1/2, 1/2), is 55 cm⁻¹, with 76% of its kinetic energy on Bi and 15% on O.", "At 600 K its phonons are strongly damped. Heat then also shifts their frequencies, which is left out, and can change the value by a third or more.", "A separate calculation of its harmonic spectrum, by frozen waves, found no imaginary mode at its own wavevectors."]}, "run_times": {"this_property": ["Drawing of randomly displaced supercells: 2 s on 4 vCPUs (Intel Xeon).", "r²SCAN single point, 98 runs: from 8 s (36 atoms, 18 k-points) to 30 s (60 atoms, 24 k-points) on 16 vCPUs (AMD EPYC), summing to 21 min.", "r²SCAN single point, 24 runs: from 13 s (36 atoms, 12 k-points) to 28 s (48 atoms, 2×2×2 k-mesh) on 4 vCPUs (AMD EPYC), summing to 8.6 min.", "r²SCAN DFPT permittivity and Born charges with their ground state (12 atoms, 144 k-points, further k-points of its own for the field's response): 44 s on 16 vCPUs (AMD EPYC).", "phono3py and FourPhonon, phonon Boltzmann transport with three-phonon scattering and randomly sampled four-phonon processes, after a fit of force constants to given forces (12 atoms, 770 three-phonon q-points): 8.6 min on 16 vCPUs (AMD EPYC).", "Together these used 8.8 vCPU-hours."]}}